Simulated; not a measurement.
{"formula": "CaAl2O4", "space_group": "P2_1/m", "property": "band gap under pressure", "method": {"name": "r²SCAN, from cells of slightly less and more volume with the shape and atoms relaxed, at 0 K", "program": "dft", "known_error": "In our tests of r²SCAN on nine mostly stiff crystals without moments, the gap's dE/d ln V was on average 1.0 eV from the measured one and its dE/dP 7 meV per GPa, though a soft crystal's error per GPa can be many times that."}, "notes": ["The remaining notes are on the crystal's structure and ground state.", "The gap in r²SCAN is typically 20 to 30% too narrow, by our tests."], "structure": {"cell": {"a": 5.559, "b": 3.761, "c": 7.052, "beta": 101.4}, "sites": [["Ca", "2e", 0.2313, 0.25, 0.4282], ["Al", "2e", 0.3464, 0.25, 0.8712], ["Al", "2e", 0.8442, 0.25, 0.8877], ["O", "2e", 0.0424, 0.25, 0.6969], ["O", "2e", 0.1433, 0.25, 0.0746], ["O", "2e", 0.5568, 0.25, 0.6934], ["O", "2e", 0.6421, 0.25, 0.0715]], "relaxed_in": "r²SCAN", "starting_structure": "a calculated one from the Materials Project"}, "values": {"gap_slope_with_pressure_meV_per_GPa": 16.1, "gap_slope_with_log_volume_eV": -2.7, "least_direct_gap_slope_with_log_volume_eV": -8.33, "hydrostatic_bulk_modulus_GPa": 168}, "ground_state": {"method": "r²SCAN", "program": "dft", "energy_above_hull_meV_per_atom": 0, "band_gap_eV": 5.7, "magnetic_order": "none"}, "notes_on_the_results": {"notes": ["With 2% less and more volume (steps of 0.02 in ln V), and the shape and atoms relaxed, the pressure changes by +3.51 and −3.22 GPa, which is a bulk modulus of 168 GPa. Each 1% of volume changes a by 0.27%, b by 0.36% and c by 0.36%, and the angles too.", "The r²SCAN gap changes by +54 meV when squeezed and by −54 meV when stretched, so dE/d ln V is −2.70 eV and dE/dP is 16.1 meV per GPa.", "The least direct gap changes by +168 meV when squeezed and by −165 meV when stretched, so its dE/d ln V is −8.33 eV and its dE/dP is 49.5 meV per GPa."]}, "run_times": {"this_property": ["r²SCAN relaxation in a fixed cell, 7 runs (14 atoms, 280 k-points): from 9 s (2 steps) to 37 s (7 steps) on 16 vCPUs (AMD EPYC), summing to 2.3 min.", "r²SCAN single point with band energies, 3 runs (14 atoms, 60 k-points): from 6 s (bands at 77 k-points) to 15 s (bands at 78 k-points) on 4 vCPUs, summing to 27 s.", "Together these used 38 vCPU-minutes."]}}